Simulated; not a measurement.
{"formula": "C8H12NO5PS2", "space_group": "P2_1/m", "property": "spin–orbit splittings at the band edges", "method": {"name": "r²SCAN with spin–orbit coupling", "program": "dft", "known_error": "In our tests on 11 semiconductors with no atom heavier than tellurium, r²SCAN's split-off energies were typically 5% under the measured ones (in Carrier and Wei, arXiv:cond-mat/0403409), while its gaps are usually too narrow, and its spin splittings have had only one test against measurement (Sakano et al., arXiv:1205.3005)."}, "notes": ["The bands, and so the gap, were made self-consistent with spin–orbit coupling, with no atom moved.", "The crystal has an inversion, which with time reversal keeps every level twofold, so no band's spins are split.", "Coordinates of k are in the reciprocal axes of the conventional cell.", "The remaining notes are on the crystal's structure and ground state.", "In a crystal of molecules, the gap in r²SCAN+rVV10 was typically 35 to 45% narrower than by G₀W₀ in our tests."], "values": {"r²SCAN_gap_without_the_coupling_eV": 4.39, "r²SCAN_gap_with_the_coupling_eV": 4.39, "valence_top_at": "near k = (0, 0.17, 0)", "conduction_bottom_at": "zone-boundary point k = (0.5, 0, 0)", "valence_spin_splitting_meV": 0, "valence_spin_splitting_coefficient_α_eV_Å": 0, "conduction_spin_splitting_meV": 0, "conduction_spin_splitting_coefficient_α_eV_Å": 0}, "structure": {"cell": {"a": 6.434, "b": 8.425, "c": 11.624, "beta": 107.83}, "sites": [["C", "2e", 0.0933, 0.25, 0.2908], ["C", "2e", 0.2329, 0.25, 0.0905], ["C", "4f", 0.1241, 0.1059, 0.2405], ["C", "4f", 0.195, 0.106, 0.1392], ["C", "4f", 0.3321, 0.0494, 0.6517], ["H", "4f", 0.0941, -0.0041, 0.2808], ["H", "4f", 0.1718, 0.1047, 0.6323], ["H", "4f", 0.2221, -0.0049, 0.0987], ["H", "4f", 0.3297, 0.6487, 0.9235], ["H", "4f", 0.4501, 0.1128, 0.7241], ["H", "4f", 0.384, 0.0464, 0.571], ["P", "2e", 0.7807, 0.25, 0.39], ["O", "2e", 0.0343, 0.25, 0.3968], ["O", "4f", 0.2919, 0.102, 0.9071], ["O", "4f", 0.3259, 0.6095, 0.697], ["N", "2e", 0.6139, 0.25, 0.0292], ["S", "2e", 0.3489, 0.25, 0.9713], ["S", "2e", 0.7529, 0.25, 0.5496]], "relaxed_in": "r²SCAN+rVV10", "starting_structure": "a measured one from the Crystallography Open Database"}, "ground_state": {"method": "r²SCAN+rVV10", "program": "dft", "energy_above_hull_meV_per_atom": 250, "magnetic_order": "none"}, "notes_on_the_results": {"notes": ["Without the coupling, the conduction edge at the zone-boundary point k = (0.5, 0, 0) has three levels within 238 meV. With it, the second pair of levels there lies 114 meV higher than the first, and the third 238 meV higher. The closest fit to one threefold level has a split-off energy of under 1 meV. That doesn't count as a value, since unrelated levels can fit so small an energy by chance.", "Without the coupling, the valence edge isn't a threefold level that lies clear of the other bands, so it gets no split-off energy.", "The remaining notes are on the crystal's structure and ground state.", "Its volume ends 8% smaller than in the measured structure from which it began. The calculation leaves out thermal and zero-point expansion."]}, "run_times": {"this_property": ["r²SCAN single point, 2 runs (58 atoms): 7 s (16 k-points) and 17 s (72 k-points) on 16 vCPUs (AMD EPYC).", "r²SCAN single point with band energies, 3 runs (58 atoms, 16 k-points): from 11 s (bands at 11 k-points) to 30 s (bands at 69 k-points) on 16 vCPUs (AMD EPYC), summing to 55 s.", "r²SCAN+SOC single point with band energies (58 atoms, 16 k-points, with a search for the band edges over many further k-points): 21 s on 16 vCPUs (AMD EPYC).", "Together these used 27 vCPU-minutes."]}}